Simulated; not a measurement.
{"property": "migration barrier, by several methods", "host": "SiC", "host_structure": "4H", "defect": "interstitial Sb", "charge": 3, "unpaired_electrons": 0, "definition": "The highest point of the lowest path that was found on which the guest can travel without end in at least one direction, counted from the defect's lowest form (a form is a relaxed local minimum), at a fixed charge and spin. As for diffusion in equilibrium, the path needn't pass through that form, though a guest that starts there has to get out of it first. The guest may take a host atom's site while that atom stays beside it (within 3.3 Å for the lowest form, unless the path has a lower one, and about 4.7 Å on the way, or 0.3 Å more in the larger cell). It leaves out the energy to form the defect, and any trapping at others. That path is r²SCAN's, for travel within the (0 0 1) plane. A rough first look in r²SCAN tried the charges +3, +1, 0 and −1. This one was taken as the lowest of those over part of the gap. It needn't be the stable one at a given Fermi level.", "in_every_method": "The structures are r²SCAN's, in fixed supercells on the host's r²SCAN lattice, and the other methods' values are at those. A method shares the doubts of those that it builds on. There is no zero-point, thermal or spin–orbit term, and the two functionals have no added dispersion term. The values are for supercells with no spin polarisation, and a state with opposite moments on two parts of the defect can be lower. A charged cell has a uniform background, and no correction, which would nearly cancel in a barrier.", "check_against_measurements": "Only the two functionals were set against measurements of anything like this defect. The search can miss a lower form or path, which no later method would mend, and a measured barrier can include trapping or be along a harder direction.", "methods": [{"method": "r²SCAN", "program": "dft", "how": "Plane-wave PAW DFT, on the host's r²SCAN lattice, with the supercell fixed and all atoms free. Forms were relaxed from many starts and joined by climbing-image elastic bands, in r²SCAN at 420 eV, in 96 sites with one mean-value k-point. The search then went on from its low forms and hops in 400 sites with one mean-value k-point. In all it took 166 relaxations and 138 bands in r²SCAN. r²SCAN's barrier is from single points on the deciding structures, at 520 eV with 2×2×2 k-points. Those runs were made earlier, and aren't among the times below.", "known_error": "It missed 10 loosely measured barriers of interstitials, most in nitrides, by 0.43 eV on average (at worst 1.15 too low).", "barrier_eV": 3.79}, {"method": "HSE06", "program": "dft", "how": "r²SCAN's value, plus the change from r²SCAN to HSE06 in self-consistent single points, in 96 sites at 520 eV with one mean-value k-point.", "known_error": "With its own structures it did about as well as r²SCAN on those.", "barrier_eV": 3.9}, {"method": "RPA+ on r²SCAN's orbitals", "program": "dft", "how": "r²SCAN's value, plus the change from r²SCAN to exact exchange with random-phase correlation and a local short-range correction, evaluated once on r²SCAN's orbitals. That is for the whole cell of 96 sites at 500 eV, without the cores' correlation, at the one k-point (½, ½, 0).", "known_error": "It wasn't checked on this sort of defect, and was no nearer than r²SCAN to other guests' measured barriers. Another k-point moved its change by up to 0.24 eV in a test with a small gap, and by 0.03 or less in four others.", "barrier_eV": 3.82, "each_run_with_its_scf": ["11.5 minutes on 32 vCPUs, with 18 GiB", "10.4 minutes on 32 vCPUs, with 18 GiB"]}, {"method": "RPA+ on HSE06's orbitals", "program": "dft", "how": "HSE06's value, plus the change from HSE06 to exact exchange with random-phase correlation and a local short-range correction, evaluated once on HSE06's orbitals. That is for the whole cell of 96 sites at 500 eV, without the cores' correlation, at the one k-point (½, ½, 0).", "known_error": "It wasn't checked on this sort of defect, and was no nearer than r²SCAN to other guests' measured barriers. Other k-points moved its change by up to 0.05 eV in five hops in Si and Ge.", "barrier_eV": 3.81, "each_run_with_its_scf": ["11.9 minutes on 32 vCPUs, with 22 GiB", "13.1 minutes on 32 vCPUs, with 22 GiB"]}, {"method": "CCSD(T) embedded in RPA+", "program": "dft", "how": "The value in RPA+ on HSE06's orbitals, plus the change when coupled cluster with singles, doubles and perturbative triples replaces it for 92 electrons on and around 1 Sb, 2 Si and 10 C, in the same cell and at the same k-point. It keeps about 8 to 11 virtual natural orbitals for each occupied one, with an MP2 correction for more. The rest of the crystal stays in RPA+.", "known_error": "It wasn't checked on this sort of defect, and was no nearer than r²SCAN to other guests' measured barriers. A larger region or more virtual orbitals moved it by up to 0.03 eV in five simple closed-shell hops.", "barrier_eV": 3.79, "each_run_with_its_scf_and_rpa": ["90.4 minutes on 60 vCPUs, with 72 GiB", "91.5 minutes on 60 vCPUs, with 72 GiB"]}], "warnings_in_those_runs": {"correlation_precision": "With these settings, the correlated method runs partly below double precision."}, "structures": {"about": "r²SCAN's places in the smaller cell, in Å, of the atoms near the change, at the minimum and then at the saddle, where like atoms are paired by nearness. The saddle needn't lie beside the minimum, so the arrows needn't show a single hop, and an atom's periodic image may be nearer to the guest than the place that is shown. A star marks CCSD(T)'s region.", "unit_cell_ang": [[3.078, 0.0, 0.0], [-1.539, 2.665, 0.0], [0.0, 0.0, 10.077]], "supercell_ang": [[0.0, 0.0, 10.077], [0.0, 10.661, 0.0], [-9.233, -5.33, 0.0]], "atoms": ["Sb* 0.00 0.00 0.00 → 0.48 -0.30 -1.11", "Si* 1.55 -0.92 -2.54 → 1.57 -0.94 -3.30", "Si* -3.12 -1.80 1.35 → -1.00 0.54 0.68", "C* 0.02 0.01 2.08 → -0.05 0.00 2.10", "C* 3.08 -1.81 -3.13 → 3.13 -1.83 -3.18", "C* -4.64 -2.68 1.95 → -4.62 -2.68 1.91", "C* -1.59 -2.67 1.94 → -1.56 -2.69 1.94", "C* -3.10 -0.04 1.94 → -3.06 0.00 1.89", "C* -0.01 -1.80 -3.11 → -0.08 -1.83 -3.19", "C* 1.50 0.87 -3.11 → 1.51 0.94 -3.18", "C* 1.67 -0.99 -0.66 → 1.96 -1.16 -0.31", "C* -1.65 -0.96 -0.72 → -1.72 -0.92 -0.60", "C* -0.02 1.94 -0.66 → -0.08 1.90 -0.60", "C 1.53 -0.91 -5.62 → 1.52 -0.91 -5.54", "Si -4.66 -2.69 -0.10 → -4.65 -2.70 0.02", "Si -3.16 0.00 -0.10 → -3.26 -0.02 -0.02", "Si -1.58 -2.74 -0.10 → -1.58 -2.69 0.06", "Si -4.80 -0.82 2.68 → -4.64 -0.92 2.54", "Si -3.11 -3.75 2.68 → -3.10 -3.58 2.55", "Si -1.45 -0.84 2.72 → -1.60 -0.97 2.64", "Si -1.59 2.70 0.02 → -1.64 2.78 -0.02", "C -1.56 2.63 1.92 → -1.56 2.61 1.89", "Si -0.01 1.82 2.60 → 0.01 1.82 2.64", "Si 3.07 -1.80 -5.00 → 3.16 -1.85 -5.08", "Si 0.00 -1.81 -4.98 → -0.10 -1.85 -5.08", "Si 1.51 0.87 -5.00 → 1.52 0.97 -5.08", "Si -0.02 1.80 -2.54 → -0.08 1.85 -2.56", "Si -1.57 -0.91 -2.58 → -1.66 -0.90 -2.56", "C -4.72 -0.88 -0.66 → -4.71 -0.95 -0.63", "C -3.12 -3.64 -0.67 → -3.11 -3.55 -0.61", "C -3.10 1.78 -0.62 → -3.12 1.77 -0.62", "Si 3.11 -0.02 0.02 → 3.23 0.00 0.12", "Si 1.55 -2.72 0.02 → 1.58 -2.84 0.12", "Si 3.06 -3.57 -2.49 → 3.05 -3.59 -2.49", "Si 4.60 -0.91 -2.50 → 4.61 -0.89 -2.49", "Si 3.04 1.75 -2.50 → 3.06 1.77 -2.49", "Si -0.01 -3.58 -2.51 → -0.03 -3.58 -2.49", "Si -3.11 1.79 2.57 → -3.12 1.77 2.56", "Si 1.54 2.71 0.02 → 1.51 2.67 0.06", "C -1.56 0.89 -3.11 → -1.59 0.89 -3.13", "Si 1.57 -0.92 2.60 → 1.54 -0.92 2.52", "C 3.03 1.75 -0.61 → 3.03 1.73 -0.60"]}, "run_times": ["r²SCAN single point, in the DFT code, 2 runs (97 atoms): 5 to 9 s each on 16 vCPUs (AMD EPYC).", "HSE06 single point, in the DFT code, 2 runs (97 atoms): 19 to 31 s each on 16 vCPUs (AMD EPYC).", "RPA+ single point on r²SCAN's orbitals, in the DFT code, 2 runs (97 atoms): 626 to 692 s each on 32 vCPUs (AMD EPYC).", "RPA+ single point on HSE06's orbitals, in the DFT code, 2 runs (97 atoms): 717 to 788 s each on 32 vCPUs (AMD EPYC).", "CCSD(T) within RPA+ single point on HSE06's orbitals, in the DFT code, 2 runs (97 atoms): 5,426 to 5,488 s each on 60 vCPUs (Intel Xeon)."]}